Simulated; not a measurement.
{"reaction": "Si(NHMe)(OMe)3 → SiH(OMe)3 + HN=CH2", "what": "β-Hydride elimination from NHMe in trimethoxy(methylamino)silane, in the gas", "ligands": {"NHMe": "methylamido", "OMe": "methoxo"}, "about": "Each species is calculated as one uncharged molecule in vacuum, in its lowest form found, whatever its form in a real solid, liquid or vapour. Molecules are chosen to fill series, and some have never been made.", "series": ["β-Hydride elimination from NHMe in M(NHMe)(OMe)3, in the gas", "β-Hydride elimination from X in Si(OMe)3X, in the gas", "β-Hydride elimination from NHMe in Si(NHMe)Z3, in the gas"], "method": {"program": "The DFT code, in Gaussian basis sets, with all electrons and scalar relativity (X2C).", "structures": "Shapes, conformers and spins were searched with the learned potential OrbMol-v2. The lowest few of each spin were then relaxed in PBE0-D3(BJ), which also gave the harmonic vibrations. That used x2c-TZVPPall on C and H, and the energies' basis on other atoms.", "energies": "Single points on those structures, each with a search for lower electronic states, in x2c-TZVPPall (quadruple zeta from K on) with added diffuse functions, and with no counterpoise correction. Open shells are unrestricted, and so is a singlet where that lowers it. Each species has the spin that is lowest in ωB97M-V, which is the main method. ωB97M(2) is a double hybrid.", "CCSD(T)": "On restricted Hartree–Fock orbitals, in x2c-TZVPPall, plus MP2's change on going to x2c-QZVPPall with added diffuse functions. Hf to Hg instead have cc-pwCVTZ-PP and cc-pwCVQZ-PP, with core potentials. The valence is correlated, with any shells just under it, and the rest is frozen. It isn't extrapolated to a complete basis.", "thermal_terms": "An ideal gas at 1 bar, of rigid rotors with PBE0-D3(BJ)'s unscaled harmonic vibrations. The entropy of modes under about 100 cm⁻¹ is damped by Grimme's formula. Only one conformer counts, so entropies and free energies of floppy molecules are rough. All the methods share these terms, and the spin–orbit shift.", "charges_and_bond_orders": "Intrinsic charges and spin populations come from the DFT code's own form of intrinsic atomic orbitals, and bond orders are Wiberg–Mayer indices in similar orbitals.", "spin_orbit_coupling": "Only degenerate radicals' first-order lowering is counted, from their PBE0 orbitals, or for a free atom from the DFT code's built-in PBE atom."}, "check_against_measurements": "This kind of step is unchecked, as the check had no such case. On 16 measured enthalpies of reductive elimination (of H2, CH4, SiH4 or a halogen, mostly from groups 13 and 14), ωB97M-V is off by a mean of 11 kJ/mol (3.7%), and passes the marks that were set beforehand.", "check_of_the_search": "Of 139 random reactions that were searched again, with 2.5 times the effort and other random starts, 0 of 263 species and 2 of 32 saddles came out over 4 kJ/mol lower. The largest fall in a barrier was 41 kJ/mol (13%). The reaction enthalpies moved by a mean of 0.1 kJ/mol (0.04%). That leaves out 1 whose repeat hadn't ended.", "products_less_reactants": {"enthalpy_at_298_K_kJ_per_mol": {"ωB97M-V": 182.3, "PBE0-D3(BJ)": 191.6, "r²SCAN-D4": 186.8, "ωB97M(2)": 179.9, "CCSD(T)": 176.2}, "agreement": "The 5 values agree on its sign. They span 15 kJ/mol, or 8% of ωB97M-V's.", "its_parts_kJ_per_mol": {"ωB97M-V electronic energy": 197.8, "spin–orbit shift": 0.0, "PBE0-D3(BJ) zero-point energy": -17.0, "heating to 298 K": 1.5}, "PBE0-D3(BJ)_entropy_at_298_K_J_per_mol_K": 164, "ωB97M-V_Gibbs_energy_at_1_bar_kJ_per_mol": {"298 K": 133, "500 K": 99, "700 K": 66}, "D3(BJ)_dispersion's_part_of_PBE0's_value_kJ_per_mol": 10.7}, "barrier": {"path": "One step, in the reactant's spin, in which a hydrogen moves from the ligand's β carbon to the centre, through a four-membered ring. No other mechanism was searched, and one may be faster.", "search": "It's the lowest found in 40 tries with the learned potential OrbMol-v2, refined in PBE0-D3(BJ). Only the potential's own saddle, which lies close by, was followed downhill to both sides.", "check_against_measurements": "This reaction counts as unchecked, as the check had too few cases like it. A check on 9 measured activation energies (of β-hydride elimination from alkyls of B, Al and Ga, and of the decay of SiH4, Si2H6 and GeH4) missed its marks, as only 5 gave a saddle in PBE0. With ωB97M-V added for such saddles, 9 of the same cases give one, and ωB97M-V is off by a mean of 10 kJ/mol (6.3%), and most on Si2H6, whose saddle lies under its products. Its changes between like molecules are 83% off, and too few are clear for a verdict.", "from_the_separate_reactants_to_the_saddle_without_tunnelling": {"enthalpy_at_298_K_kJ_per_mol": {"ωB97M-V": 327.8, "PBE0-D3(BJ)": 320.6, "r²SCAN-D4": 309.4, "ωB97M(2)": 331.0, "CCSD(T)": 331.7}, "agreement": "The 5 values agree on its sign. They span 22 kJ/mol, or 7% of ωB97M-V's.", "its_parts_kJ_per_mol": {"ωB97M-V electronic energy": 341.3, "spin–orbit shift": 0.0, "PBE0-D3(BJ) zero-point energy": -9.1, "heating to 298 K": -4.4}, "PBE0-D3(BJ)_entropy_at_298_K_J_per_mol_K": -35, "ωB97M-V_Gibbs_energy_at_1_bar_kJ_per_mol": {"298 K": 338, "500 K": 342, "700 K": 346}, "D3(BJ)_dispersion's_part_of_PBE0's_value_kJ_per_mol": -2.5}, "saddle_in_PBE0-D3(BJ)": {"imaginary_wavenumber_cm⁻¹": 546, "breaking": [{"bond": "C–H", "length_Å": 1.613, "order": 0.28}, {"bond": "Si–N", "length_Å": 2.081, "order": 0.34}], "forming": [{"bond": "Si–H", "length_Å": 1.606, "order": 0.45}], "moving_hydrogen's_intrinsic_charge_e": -0.16, "centre's_intrinsic_charge_e": 1.63, "atoms_Å": "Si 0.000 0.000 0.000; C 2.165 0.718 -0.230; N 1.890 0.039 0.870; H 2.875 0.386 -0.991; H 1.995 1.794 -0.218; H 0.892 0.566 -1.210; H 2.227 -0.914 0.811; C -1.843 1.104 -1.618; O -1.310 -0.050 -1.031; H -2.307 1.754 -0.871; H -2.598 0.806 -2.348; H -1.073 1.683 -2.145; C -0.763 -2.583 -0.212; O 0.112 -1.604 0.315; H -0.447 -3.547 0.190; H -0.717 -2.614 -1.302; H -1.796 -2.391 0.081; C -0.047 1.552 2.272; O -0.542 1.157 1.017; H -0.812 2.174 2.741; H 0.874 2.131 2.178; H 0.162 0.695 2.914"}}, "rates": {"method": "Transition-state theory for this one path, with no tunnelling or recrossing. It's capped where the step or its reverse would outrun the collisions of hard spheres 5 Å across. It's the forward rate alone, in the high-pressure limit, so a small molecule at a reactor's pressure can be far slower, and a surface far faster. The rates aren't checked against measurements, and an error of 10 kJ/mol changes one 8-fold at 300 °C. The methods share their entropies, whose error can be tenfold too, and isn't in the spread.", "200 °C": {"log10_of_the_rate_per_s": {"ωB97M-V": -24.8, "PBE0-D3(BJ)": -24.0, "r²SCAN-D4": -22.7, "ωB97M(2)": -25.1, "CCSD(T)": -25.2}, "spread_across_methods_in_powers_of_ten": 2.5, "in_ωB97M-V": {"set_by": "the saddle", "ΔH_kJ_per_mol": 327, "log10_of_the_prefactor_of_exp(−ΔH/RT)_per_s": 11.3}}, "300 °C": {"log10_of_the_rate_per_s": {"ωB97M-V": -18.3, "PBE0-D3(BJ)": -17.6, "r²SCAN-D4": -16.6, "ωB97M(2)": -18.6, "CCSD(T)": -18.6}, "spread_across_methods_in_powers_of_ten": 2.0, "in_ωB97M-V": {"set_by": "the saddle", "ΔH_kJ_per_mol": 326, "log10_of_the_prefactor_of_exp(−ΔH/RT)_per_s": 11.5}}, "400 °C": {"log10_of_the_rate_per_s": {"ωB97M-V": -13.7, "PBE0-D3(BJ)": -13.1, "r²SCAN-D4": -12.2, "ωB97M(2)": -13.9, "CCSD(T)": -14.0}, "spread_across_methods_in_powers_of_ten": 1.7, "in_ωB97M-V": {"set_by": "the saddle", "ΔH_kJ_per_mol": 326, "log10_of_the_prefactor_of_exp(−ΔH/RT)_per_s": 11.6}}}, "species": [{"species": "Si(NHMe)(OMe)3", "name": "trimethoxy(methylamino)silane", "formula": "C4H13NO3Si", "spin": "singlet", "starts_relaxed": {"by the learned potential": 32, "by DFT, until clearly higher": 3}, "in_PBE0-D3(BJ)": {"bonds_to_the_centre": [{"ligand": "NHMe", "count": 1, "distances_Å": {"Si–N": 1.693}, "bond_order": 0.86, "relaxed_force_constant_N_per_m": 463, "ligand's_intrinsic_charge_e": -0.36}, {"ligand": "OMe", "count": 3, "distances_Å": {"Si–O": 1.627}, "bond_order": 0.77, "relaxed_force_constant_N_per_m": 489, "ligand's_intrinsic_charge_e": -0.46}], "angles_degrees": {"N–Si–O": [107, 108, 117], "O–Si–O": [105, 106, 115]}, "centre's_charge_e": {"intrinsic": 1.75, "Bader": 3.25}, "dipole_moment_D": 1.11, "highest_filled_level_eV": -6.83, "orbital_gap_eV": 6.62, "zero_point_energy_kJ_per_mol": 482.4, "entropy_at_298_K_J_per_mol_K": 492, "strongest_harmonic_infrared_bands_[cm⁻¹,km/mol]": [[850, 152], [870, 143], [1150, 588], [1218, 298], [3018, 231]], "atoms_Å": "Si 0.000 0.000 0.000; C 1.940 1.102 1.691; N 1.448 0.012 0.877; H 2.709 1.698 1.188; H 1.112 1.767 1.937; H 2.354 0.738 2.635; H 2.125 -0.708 0.690; C -2.384 1.117 0.542; O -1.144 0.611 0.983; H -2.890 1.566 1.398; H -3.018 0.319 0.143; H -2.250 1.875 -0.233; C 0.767 0.684 -2.472; O -0.052 0.916 -1.351; H 0.535 -0.277 -2.939; H 0.589 1.479 -3.197; H 1.828 0.695 -2.201; C -0.450 -2.620 0.381; O -0.274 -1.533 -0.498; H 0.429 -2.774 1.014; H -0.613 -3.519 -0.215; H -1.317 -2.469 1.031"}}, {"species": "SiH(OMe)3", "name": "trimethoxysilane", "formula": "C3H10O3Si", "spin": "singlet", "starts_relaxed": {"by the learned potential": 32, "by DFT, until clearly higher": 3}, "in_PBE0-D3(BJ)": {"bonds_to_the_centre": [{"ligand": "H", "count": 1, "distances_Å": {"Si–H": 1.477}, "bond_order": 0.85, "relaxed_force_constant_N_per_m": 290, "ligand's_intrinsic_charge_e": -0.2}, {"ligand": "OMe", "count": 2, "distances_Å": {"Si–O": 1.624}, "bond_order": 0.8, "relaxed_force_constant_N_per_m": 497, "ligand's_intrinsic_charge_e": -0.45}, {"ligand": "OMe", "count": 1, "distances_Å": {"Si–O": 1.636}, "bond_order": 0.75, "relaxed_force_constant_N_per_m": 469, "ligand's_intrinsic_charge_e": -0.47}], "angles_degrees": {"H–Si–O": [106, 110, 114], "O–Si–O": [106, 108, 113]}, "centre's_charge_e": {"intrinsic": 1.57, "Bader": 3.15}, "dipole_moment_D": 1.27, "highest_filled_level_eV": -8.22, "orbital_gap_eV": 8.08, "zero_point_energy_kJ_per_mol": 360.3, "entropy_at_298_K_J_per_mol_K": 430, "strongest_harmonic_infrared_bands_[cm⁻¹,km/mol]": [[875, 225], [897, 215], [1148, 541], [1218, 302], [3023, 134]], "atoms_Å": "Si 0.000 0.000 0.000; H 0.276 -0.875 -1.157; C 1.457 1.952 1.131; O 1.268 1.010 0.096; H 0.607 2.637 1.208; H 2.352 2.531 0.902; H 1.593 1.454 2.094; C -1.751 1.474 -1.395; O -1.428 0.768 -0.219; H -1.520 0.891 -2.294; H -1.207 2.421 -1.449; H -2.820 1.685 -1.387; C -1.235 -1.589 1.790; O -0.129 -0.802 1.408; H -1.082 -1.913 2.819; H -1.325 -2.478 1.158; H -2.165 -1.020 1.731"}}, {"species": "HN=CH2", "name": "methanimine", "formula": "CH3N", "smiles": "C=N", "spin": "singlet"}], "run_times": ["search over shapes, conformers and spins, with the learned potential OrbMol-v2, 3 runs (5 to 22 atoms): 16 to 84 s each on 4 vCPUs (AMD EPYC).", "PBE0-D3(BJ) relaxations and vibrations, in the DFT code, 2 runs (17 to 22 atoms): 52 to 188 s each on 8 vCPUs (AMD EPYC).", "single points in four functionals, with PBE0's charges and bond orders, in the DFT code, 3 runs (17 to 22 atoms): 43 to 125 s each on 8 vCPUs (AMD EPYC).", "PBE0-D3(BJ) relaxations and vibrations, in the DFT code (5 atoms): 31 s on 4 vCPUs (AMD EPYC).", "single points in four functionals, with PBE0's charges and bond orders, in the DFT code (5 atoms): 21 s on 4 vCPUs (AMD EPYC).", "CCSD(T) in a triple-zeta basis, and MP2 in a quadruple-zeta one, in the DFT code, 2 runs (22 atoms): 308 to 342 s each on 32 vCPUs (AMD EPYC, Intel Xeon).", "CCSD(T) in a triple-zeta basis, and MP2 in a quadruple-zeta one, in the DFT code (17 atoms): 108 s on 16 vCPUs (AMD EPYC).", "CCSD(T) in a triple-zeta basis, and MP2 in a quadruple-zeta one, in the DFT code (5 atoms): 10 s on 4 vCPUs (AMD EPYC).", "search for the saddle point, with the learned potential OrbMol-v2 (22 atoms): 773 s on 4 vCPUs (AMD EPYC).", "PBE0-D3(BJ) saddle search and vibrations, in the DFT code (22 atoms): 136 s on 8 vCPUs (AMD EPYC)."]}